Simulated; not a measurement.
{"formula": "MgMn6(PO4)6", "space_group": "P1", "property": "relaxed structure and formation energy", "method": {"name": "r²SCAN+U (U = 1.7 eV on Mn)", "program": "dft", "known_error": "On oxides and halides with a U in our tests, it missed measured formation enthalpies by 0.03 eV per atom and volumes by 1% on average. Its competing phases and elements may have used any of our builds. Put on one zero, their energies agreed within 0.13 meV per atom in nine of ten, but about one magnetic run in fifty ended in another state."}, "notes": ["DFT took every step of the relaxation. No distortion of lower symmetry was looked for, except any that an order of spins or orbitals brings, so the crystal may be unstable against one.", "The hull is built from a list of measured and predicted phases of these elements, in the same method. Most of those were relaxed by a learned potential and then loosely by DFT, which in a few left the potential's cell as it was.", "The energies of the metals with a U, and of O₂, F₂ and Cl₂, each have a shift that is fitted to measured formation enthalpies.", "A label such as Mn1 counts that element's sites, in the structure's order.", "The formation energy is relative to hcp Mg, Mn's fitted energy, black P (measured enthalpies usually start from red P or else from white P, which lies higher) and O₂'s fitted energy.", "In our tests on oxides, the gap in r²SCAN with a U missed measured ones by 0.5 eV on average, and was about as often too wide as too narrow.", "r²SCAN+U can choose the wrong magnetic order, or give one to a crystal that really has none."], "caution": "Some of these results are doubtful; see the notes after them.", "values": {"formation_energy_eV_per_atom": -2.357, "energy_above_hull_meV_per_atom": 76, "band_gap_eV": 0.99, "gap_is_direct": false, "least_direct_gap_eV": 1.03, "density_g_per_cm3": 3.25, "volume_Å3_per_atom": 12.77, "magnetic_order": "ferromagnetic", "kind_of_order_is_decided_in_this_method": false, "net_moment_μB_per_formula_unit": 26.0, "dimensions_of_bonding": 3, "is_polar": true, "nearest_neighbours_Å": {"P–O": 1.49, "Mn–O": 1.86, "Mg–O": 2.07}, "neighbours": {"Mg": "7 O at 2.07 to 2.37 Å", "Mn1": "5 O at 1.88 to 2.13 Å", "Mn2": "5 O at 2.02 to 2.25 Å", "Mn3 and Mn4": "5 O (4 at 1.86 to 1.98 and 1 at 2.25 to 2.28 Å)", "Mn5": "6 O at 1.96 to 2.77 Å", "Mn6": "5 O (4 at 1.86 to 1.92 and 1 at 2.62 Å) [1 more O at 2.71 Å]", "P1, P2, P3, P4, P5 and P6": "4 O at 1.49 to 1.58 Å", "O1, O4, O5 and O17": "1 P at 1.53 to 1.58 Å, 1 Mn at 1.87 to 2.09 Å and 1 Mg at 2.12 to 2.32 Å", "O2, O21 and O24": "1 P at 1.54 to 1.56 Å and 2 Mn (1 at 1.86 to 1.95 and 1 at 2.50 to 2.77 Å)", "O3 and O11": "1 P at 1.55 to 1.58 Å and 2 Mn (1 at 1.90 to 1.96 and 1 at 2.25 to 2.28 Å)", "O6, O7, O8, O9, O10, O14, O15, O16, O18, O19 and O20": "1 P at 1.49 to 1.56 Å and 1 Mn at 1.86 to 2.02 Å (P–O–Mn 114 to 169°)", "O12": "1 P at 1.58 Å and 2 Mn at 1.98 and 2.14 Å", "O13": "1 P at 1.55 Å, 2 Mn at 2.25 and 2.31 Å and 1 Mg at 2.37 Å", "O22 and O23": "1 P at 1.53 to 1.54 Å, 1 Mn at 2.13 to 2.14 Å and 1 Mg at 2.07 to 2.30 Å"}, "shortest_distances_of_other_pairs_Å": {"Mn–P": 2.79, "Mg–Mn": 3.13, "Mn–Mn": 3.55}, "lowest_mixture_of_other_formulas": [{"formula": "MnPO4", "space_group": "P2_1/c", "share_of_atoms": 0.513, "formation_energy_eV_per_atom": -2.34, "structure_is_by_analogy": true}, {"formula": "MgMnP2O7", "space_group": "C2", "share_of_atoms": 0.297, "formation_energy_eV_per_atom": -2.666, "structure_is_from": "the Materials Project"}, {"formula": "Mn2P2O7", "space_group": "C2/m", "share_of_atoms": 0.099, "formation_energy_eV_per_atom": -2.459}, {"formula": "Mn7O8(PO4)", "space_group": "I4_1/acd", "share_of_atoms": 0.09, "formation_energy_eV_per_atom": -2.173, "structure_is_by_analogy": true}], "energy_above_that_mixture_meV_per_atom": 76}, "structure": {"cell": {"a": 8.54, "b": 8.094, "c": 7.993, "alpha": 107.74, "beta": 103.6, "gamma": 106.38}, "sites": [["Mg", "1a", -0.1055, 0.4932, -0.1214], ["Mn", "1a", 0.0817, 0.7532, 0.5785], ["Mn", "1a", 0.236, 0.8178, 0.2188], ["Mn", "1a", 0.4263, 0.3286, 0.3391], ["Mn", "1a", 0.5317, 0.4371, 0.9236], ["Mn", "1a", 0.7327, 0.0824, 0.9645], ["Mn", "1a", 0.8645, 0.1492, 0.4449], ["P", "1a", 0.0539, 0.4099, 0.248], ["P", "1a", 0.1841, 0.4959, 0.7771], ["P", "1a", 0.3536, 0.0681, 0.98], ["P", "1a", 0.5685, 0.1156, 0.5634], ["P", "1a", 0.7136, 0.669, 0.685], ["P", "1a", 0.8583, 0.7885, 0.2244], ["O", "1a", -0.0306, 0.7544, 0.1025], ["O", "1a", -0.0357, 0.8695, 0.4382], ["O", "1a", 0.1107, 0.6253, 0.3432], ["O", "1a", -0.007, 0.3422, 0.6917], ["O", "1a", 0.1964, 0.6027, 0.9764], ["O", "1a", 0.2095, 0.3549, 0.2688], ["O", "1a", 0.1924, 0.9825, 0.8056], ["O", "1a", 0.2075, 0.6246, 0.672], ["O", "1a", 0.3108, 0.3966, 0.7586], ["O", "1a", 0.3817, 0.9806, 0.4918], ["O", "1a", 0.4367, 0.2889, 1.0474], ["O", "1a", 0.3052, 0.0629, 0.1574], ["O", "1a", 0.6339, 1.2285, 0.779], ["O", "1a", 0.595, 0.2579, 0.4675], ["O", "1a", 0.4896, -0.0145, 0.9675], ["O", "1a", 0.5574, 0.5799, 0.4979], ["O", "1a", 0.6673, 0.5653, 0.8153], ["O", "1a", 0.6925, 0.0167, 0.5163], ["O", "1a", 0.7528, 0.8734, 0.7786], ["O", "1a", 0.7044, 0.6044, 0.1672], ["O", "1a", 0.798, 0.949, 0.205], ["O", "1a", 0.8771, 0.6308, 0.6659], ["O", "1a", 0.9395, 0.3444, 0.0425], ["O", "1a", 0.9305, 0.3178, 0.3352]], "relaxed_in": "r²SCAN+U (U = 1.7 eV on Mn)", "before_relaxation": {"source": "a calculated one from the Materials Project", "space_group": "P1", "cell": {"a": 8.715, "b": 8.82, "c": 8.979, "alpha": 106.37, "beta": 105.7, "gamma": 110.95}, "sites": [["Mg", "1a", 0, 0, 0], ["Mn", "1a", 0.075, 0.7933, 0.6218], ["Mn", "1a", 0.1649, 0.7058, 0.1207], ["Mn", "1a", 0.4022, 0.3075, 0.3717], ["Mn", "1a", 0.5683, 0.5137, 0.944], ["Mn", "1a", 0.6317, 0.004, 0.8203], ["Mn", "1a", 0.8887, 0.1648, 0.4385], ["P", "1a", 0.0135, 0.3238, 0.1908], ["P", "1a", 0.1993, 0.541, 0.7542], ["P", "1a", 0.3801, 0.135, 0.9896], ["P", "1a", 0.5184, 0.0344, 0.4823], ["P", "1a", 0.6954, 0.6421, 0.6834], ["P", "1a", 0.9053, 0.8302, 0.2525], ["O", "1a", 0.022, 0.8629, 0.1467], ["O", "1a", 0.0234, 0.886, 0.4385], ["O", "1a", 0.0827, 0.5084, 0.1966], ["O", "1a", 0.0941, 0.3343, 0.6427], ["O", "1a", 0.1175, 0.5933, 0.8785], ["O", "1a", 0.1626, 0.2595, 0.2256], ["O", "1a", 0.1737, 0.9981, 0.8899], ["O", "1a", 0.2018, 0.6462, 0.6442], ["O", "1a", 0.3975, 0.5846, 0.8547], ["O", "1a", 0.4109, 0.8931, 0.2999], ["O", "1a", 0.413, 0.2966, 0.946], ["O", "1a", 0.4365, 0.1881, 0.1831], ["O", "1a", 0.4584, 0.9605, 0.6075], ["O", "1a", 0.4869, 0.2029, 0.5108], ["O", "1a", 0.4926, 0.0439, 0.9439], ["O", "1a", 0.4985, 0.5441, 0.5447], ["O", "1a", 0.7106, 0.565, 0.8203], ["O", "1a", 0.7239, 0.0939, 0.5443], ["O", "1a", 0.7498, 0.8451, 0.7853], ["O", "1a", 0.7637, 0.6285, 0.1669], ["O", "1a", 0.8063, 0.9465, 0.241], ["O", "1a", 0.8273, 0.631, 0.6056], ["O", "1a", 0.8815, 0.171, 0.006], ["O", "1a", 0.9241, 0.3106, 0.3161]]}}, "notes_on_the_results": {"notes": ["Another state ties with parallel spins, which are shown by convention.", "The crystal's relaxation moved far from the starting structure.", "Through its 7 O, Mg shares edges with 3 Mn and 2 P, and corners with 2 Mn and 3 P. Through its 5 to 6 O, each Mn shares edges with 0 to 1 Mg, 0 to 1 Mn and 0 to 1 P, and corners with 0 to 1 Mg, 1 to 2 Mn (Mn–O–Mn 112 to 148°) and 3 to 5 P. Through its 4 O, each P shares edges with 0 to 1 Mg and 0 to 1 Mn, and corners with 0 to 1 Mg and 4 to 5 Mn.", "Started from a learned potential's guess instead, DFT ends with 37 of the 37 atoms over 0.15 Å from the places that are given, by up to 1.88 Å for O, in a cell that is strained by up to 9%. That is 275 meV higher for all 37 atoms together, though on another k-mesh.", "No other structure of this formula was found to lie lower.", "The magnetic order is undecided, since the lowest states are too close to rank with confidence.", "The gap depends on the order: in r²SCAN+U and on the same k-points, another state, with opposed spins and no net moment, has a gap that is 0.07 eV wider.", "Occupations of the d shells' natural orbitals, out of 1 for each spin, with U = 1.7 eV on Mn: Mn2, majority 1.00, 0.99 × 3, 0.96 and minority 0.09, 0.07, 0.04, 0.03, 0.02; Mn5, majority 1.00 × 2, 0.99 × 2, 0.98 and minority 0.08, 0.06, 0.05, 0.03, 0.02; Mn4, majority 1.00, 0.99 × 2, 0.98, 0.44 and minority 0.23, 0.10, 0.09, 0.08, 0.07; Mn6, majority 1.00, 0.99 × 2, 0.98, 0.45 and minority 0.24, 0.10, 0.09, 0.07, 0.06. Other sites are left out.", "The electrons with a U may settle in several states, and this is the lowest that a search found in this cell.", "The band gap is indirect, from the zone-boundary point k = (0.5, −0.5, 0.5) to Γ. Both edges of the gap belong to the majority spin. The least direct gap within one spin lies at the zone-boundary point k = (0, 0, 0.5). Here k is in the reciprocal axes of the conventional cell."]}, "run_times": {"relaxation_and_ground_state": ["The learned potential PET-OMat, first guess at the structure, which DFT may not use (37 atoms): 33 s on 4 vCPUs (Intel Xeon).", "r²SCAN+U single point, 128 runs (spin-polarised): from 10 s (37 atoms, 18 k-points, light settings) to 8.4 min (74 atoms, 60 k-points) on 16 vCPUs, summing to 2.3 h.", "r²SCAN+U search for the lowest filling of the orbitals, 4 runs (37 atoms, 8 k-points, spin-polarised, light settings): 27 to 38 s each on 16 vCPUs, summing to 2.1 min.", "r²SCAN+U relaxation, 10 runs (spin-polarised): from 43 s (37 atoms, 18 k-points, 2 steps) to 13 min (37 atoms, 48 k-points, 20 steps) on 16 vCPUs (Intel Xeon), summing to 36 min.", "r²SCAN+U single point with band energies, 2 runs (37 atoms, 120 k-points, spin-polarised): 6.2 min (bands at 198 k-points) and 6.3 min (bands at 44 k-points) on 16 vCPUs (Intel Xeon).", "Together these used 51 vCPU-hours."]}}